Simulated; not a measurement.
{"formula": "Na2LiCdF6", "space_group": "P2_1/c", "property": "effective masses", "method": {"name": "r²SCAN without spin–orbit coupling or phonons, as the bare bands' conductivity masses, averaged over each edge's carriers at 300 K", "program": "The DFT code and BoltzTraP2 26.3.1", "known_error": "Our tests don't cover masses that fail their checks, or that are from a gap under 0.1 eV."}, "notes": ["Carrier masses, by BoltzTraP2 on the DFT code's bands in r²SCAN without spin–orbit coupling, whose gap is 0.08 eV. They are averaged over the carriers in all of a band edge's valleys at 300 K, with one relaxation time. Below, k is in the reciprocal axes of the conventional cell. The figures in these notes are only a guide, and aren't given as values.", "The remaining notes are on the crystal's structure and ground state.", "By the formula's charges, its anions' p bands have holes, which r²SCAN tends to spread too far. A real crystal would probably trap those, on single anions or between two, and so have a wider gap.", "r²SCAN can choose the wrong magnetic order, or give one to a crystal that really has none."], "caution": "Some of these results are doubtful; see the notes after them.", "values": {"electron_mass_mₑ": null, "hole_mass_mₑ": null}, "structure": {"cell": {"a": 5.532, "b": 5.592, "c": 9.299, "beta": 122.41}, "sites": [["Na", "4e", 0.2028, 0.0602, 0.7332], ["Li", "2a", 0, 0, 0], ["Cd", "2d", 0.5, 0, 0.5], ["F", "4e", 0.1246, 0.2187, 0.4415], ["F", "4e", 0.2274, 0.7019, 0.4284], ["F", "4e", 0.3783, 0.0584, 0.2481]], "relaxed_in": "r²SCAN", "starting_structure": "a calculated one from the Alexandria database"}, "ground_state": {"method": "r²SCAN", "program": "dft", "energy_above_hull_meV_per_atom": 50, "magnetic_order": "ferromagnetic", "kind_of_order_is_decided_in_this_method": false}, "notes_on_the_results": {"notes": ["Electrons, whose edge lies at a point near k = (0.09, 0.31, 0.32): 6.24 mₑ at 3° from the normal to the ab plane, 20.8 along b and 32.6 at 3° from a, with a harmonic mean of 12.5. Their density-of-states mass, that of one band with both spins which would hold as many carriers as all their valleys do, is 14.8 mₑ. At the edge's own wavevector, the next band of its spin lies 0.04 eV higher. Among the states within 0.1 eV of the edge, that vertical distance falls to zero. The other spin's edge lies about 5.94 eV higher.", "Holes, whose edge lies at Γ: 4.36 mₑ along b, 6.94 at 6° from a and 28.8 at 6° from the normal to the ab plane, with a harmonic mean of 7.35. Their density-of-states mass, that of one band with both spins which would hold as many carriers as all their valleys do, is 6.59 mₑ. At the edge's own wavevector, the next band of its spin lies 0.01 eV lower. Among the states within 0.1 eV of the edge, that vertical distance falls to zero. The other spin's edge lies about 0.26 eV lower.", "With a gap under 0.1 eV the masses are unsure, since a slight error in the levels could close it, or change a light mass greatly.", "The remaining notes are on the crystal's structure and ground state.", "The magnetic order is undecided, since the lowest states are too close to rank with confidence."]}, "run_times": {"this_property": ["r²SCAN single point with band energies, 6 runs (20 atoms, 400 k-points, spin-polarised): from 31 s (bands at 7 k-points) to 2.1 min (bands at 298 k-points) on 16 vCPUs (Intel Xeon), summing to 7.4 min.", "BoltzTraP2, band interpolation and Boltzmann transport (20 atoms, 6 bands, 338 irreducible k-points): 8 s on 4 vCPUs (AMD EPYC).", "Together these used 2.0 vCPU-hours."]}}